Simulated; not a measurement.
{"formula": "EuBO3", "space_group": "P-1", "property": "Bader charges", "method": {"name": "r²SCAN, with Bader's analysis of the density", "program": "our DFT code", "known_error": "In our tests on over 100 crystals, our DFT code's and VASP's mean charges of an element differed by 0.01 e in the median, and by about 0.3 e at most, in perchlorates, where our DFT code's match a calculation with all the electrons."}, "notes": ["A Bader charge is not an oxidation state: in a salt it's usually smaller, and in an alloy it also counts how the atoms share the space.", "Our own script averages the atoms' charges, and gives any maximum of the density on a bond between two like atoms of a non-metal or metalloid to those atoms.", "The remaining notes are on the crystal's structure and ground state.", "A real form can lie above another if it is made at high pressure or temperature. DFT can also misrank two forms, as r²SCAN puts rutile above anatase, and hcp Co above bcc.", "r²SCAN puts Eu's filled 4f levels too high, which narrows the gap of a compound of divalent Eu or closes it, and its volume can be 5% too small. It also binds trivalent Eu too weakly, by about 0.6 eV for each Eu atom beyond its usual error, in our test against measurement.", "Beside the open 4f shell of trivalent Ce, Eu or Yb, the gap in r²SCAN usually opens at the 4f levels, and was 4 to 8 times too narrow in our tests on five oxides.", "r²SCAN can choose the wrong magnetic order, or give one to a crystal that really has none."], "caution": "The crystal's structure or ground state is in some doubt; see the notes after the results.", "structure": {"cell": {"a": 6.257, "b": 6.471, "c": 6.483, "alpha": 92.96, "beta": 106.98, "gamma": 107.3}, "sites": [["Eu", "2i", 0.0462, 0.3363, 0.2664], ["Eu", "2i", 0.4427, 0.2223, 0.8142], ["B", "2i", 0.0198, 0.7797, 0.2405], ["B", "2i", 0.4882, 0.266, 0.2769], ["O", "2i", 0.0365, 0.0338, 0.7752], ["O", "2i", 0.0892, 0.369, 0.6441], ["O", "2i", 0.1493, 0.7124, 0.1286], ["O", "2i", 0.3774, 0.3829, 0.1311], ["O", "2i", 0.3786, 0.8378, 0.7975], ["O", "2i", 0.4465, 0.2537, 0.469]], "relaxed_in": "r²SCAN", "starting_structure": "a measured one from the Crystallography Open Database"}, "values": {"mean_charges_e": {"Eu": 2.17, "B": 2.41, "O": -1.53}, "mean_basin_volumes_Å3": {"Eu": 14.8, "B": 1.5, "O": 14.3}}, "ground_state": {"method": "r²SCAN", "program": "our DFT code", "energy_above_hull_meV_per_atom": 35, "magnetic_order": "ferromagnetic"}, "notes_on_the_results": {"notes": ["The remaining notes are on the crystal's structure and ground state.", "The crystal lies 35 meV per atom above another structure of this formula, one built by analogy with a form of GdBO₃, in space group C2/c.", "Its Eu has a moment of about 6 μB, which marks it as trivalent, or nearly so. The real trivalent ion has no moment in its ground state, since its orbital moment, which is left out here, cancels its spin. r²SCAN also puts its one empty majority-spin 4f level at or just above the Fermi level, which closes any real gap or makes it far too narrow."]}, "run_times": {"this_property": ["Our DFT code, r²SCAN single point with Bader charges (20 atoms, 180 k-points, spin-polarised): 2.0 min on 16 vCPUs (AMD EPYC)."]}}